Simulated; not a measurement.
{"formula": "SrCePuN3", "space_group": "P2_1/m", "property": "relaxed structure and formation energy", "method": {"name": "r²SCAN", "program": "dft", "known_error": "On compounds of Pa to Cm in our tests, with or without rVV10, it missed over 50 measured formation enthalpies by 0.07 to 0.08 eV per atom and 147 volumes by 2.2% on average."}, "notes": ["A learned potential took the relaxation's first steps, and DFT finished it. No distortion of lower symmetry was looked for, except any that an order of spins or orbitals brings, so the crystal may be unstable against one.", "The values with spin–orbit coupling rest on a further run, with no atom moved and the spins started along c. All the others leave it out. With Pa to Cm we haven't tested the coupling's effect on the formation energy against measurement, and it can differ much between functionals and between programs.", "The hull is built from a list of measured and predicted phases of these elements, in the same method. Most of those were relaxed by a learned potential and then loosely by DFT, which in a few left the potential's cell as it was.", "In our tests the cohesive energies of Th to Cm missed by up to 1 eV per atom.", "The density takes Pu's mass number as 244.", "A label such as N1 counts that element's sites, in the structure's order.", "The formation energy is relative to fcc Sr (ferromagnetic in r²SCAN, unlike the real metal; the moments lower that metal by about 8 meV per Sr atom), fcc Ce, distorted δ-Pu (not its usual form, antiferromagnetic in r²SCAN, unlike the real metal) and N₂ molecules.", "Our list of phases has no other structure of this formula, so none was compared.", "r²SCAN leaves the 4f electron of trivalent Ce at the Fermi level, which can make an insulator a metal. A partly filled 4f shell has several states in r²SCAN, and a calculation can end in one that is up to 0.1 eV per atom above the lowest.", "A partly filled 5f shell has several states in r²SCAN, and a calculation can end in one that is up to 0.1 eV per atom above the lowest, with another gap and another ranking of the magnetic orders.", "The moments on plutonium are the spins alone, without the orbital moment, which opposes the spin and is usually as large or larger. The real moments on plutonium, and their order, may be quite different, or they may vanish. With five 5f electrons plutonium's real moment is about 1 μB at most, and with six it is zero, so a larger spin here doesn't mean a larger real moment.", "Plutonium has no stable isotope, so this crystal is radioactive.", "Its two gaps alone don't show whether spin–orbit coupling has inverted the bands.", "r²SCAN can choose the wrong magnetic order, or give one to a crystal that really has none."], "values": {"formation_energy_eV_per_atom": -1.376, "energy_above_hull_meV_per_atom": 83, "cohesive_energy_eV_per_atom": 5.27, "band_gap_eV": 0.14, "gap_is_direct": false, "least_direct_gap_eV": 0.15, "density_g_per_cm3": 8.42, "volume_Å3_per_atom": 16.89, "magnetic_order": "ferromagnetic", "kind_of_order_is_decided_in_this_method": true, "net_moment_μB_per_formula_unit": 5.0, "formation_energy_with_spin_orbit_eV_per_atom": -1.394, "band_gap_with_spin_orbit_eV": 0.15, "dimensions_of_bonding": 3, "is_polar": false, "nearest_neighbours_Å": {"Pu–N": 2.28, "Ce–N": 2.3, "Sr–N": 2.79}, "neighbours": {"Sr": "7 N at 2.79 to 2.89 Å", "Ce": "6 N (2 at 2.30, 2 at 2.53 and 2 at 2.54 Å), 2 Pu at 3.35 Å, 6 Ce (2 at 3.64, 2 at 3.65 and 2 at 3.68 Å) and 2 Sr at 3.64 Å [CeN₆ trigonal prism]", "Pu": "5 N (2 at 2.28, 1 at 2.36 and 2 at 2.43 Å), 2 Ce at 3.35 Å and 2 Pu at 3.42 Å [distorted PuN₅ trigonal bipyramid]", "N1": "3 Ce (1 at 2.30 and 2 at 2.53 Å), 1 Pu at 2.43 Å and 2 Sr at 2.80 Å", "N2": "3 Ce (1 at 2.30 and 2 at 2.54 Å), 1 Pu at 2.36 Å and 2 Sr at 2.88 Å", "N3": "3 Pu (2 at 2.28 and 1 at 2.43 Å) and 3 Sr (1 at 2.79 and 2 at 2.89 Å)"}, "shortest_distances_of_other_pairs_Å": {"Sr–Pu": 3.6, "Sr–Sr": 3.65}, "lowest_mixture_of_other_formulas": [{"formula": "CePuN2", "space_group": "R-3m", "share_of_atoms": 0.333, "formation_energy_eV_per_atom": -1.648, "structure_is_by_analogy": true}, {"formula": "SrCeN2", "space_group": "R-3m", "share_of_atoms": 0.333, "formation_energy_eV_per_atom": -1.399, "structure_is_from": "the Materials Project"}, {"formula": "SrPuN2", "space_group": "R-3m", "share_of_atoms": 0.333, "formation_energy_eV_per_atom": -1.328, "structure_is_by_analogy": true}], "energy_above_that_mixture_meV_per_atom": 83}, "structure": {"cell": {"a": 6.171, "b": 3.648, "c": 9.182, "beta": 101.3}, "sites": [["Sr", "2e", 0.1494, 0.25, 0.1912], ["Ce", "2e", 0.7402, 0.25, 0.4593], ["Pu", "2e", 0.3646, 0.25, 0.8521], ["N", "2e", 0.0508, 0.25, 0.6453], ["N", "2e", 0.5348, 0.25, 0.6435], ["N", "2e", 0.7211, 0.25, 0.0208]], "relaxed_in": "r²SCAN", "before_relaxation": {"source": "a calculated one from the Alexandria database", "space_group": "P2_1/m", "cell": {"a": 6.185, "b": 3.647, "c": 9.175, "beta": 102.02}, "sites": [["Sr", "2e", 0.1538, 0.25, 0.1927], ["Ce", "2e", 0.737, 0.25, 0.4559], ["Pu", "2e", 0.3631, 0.25, 0.849], ["N", "2e", 0.0534, 0.25, 0.6517], ["N", "2e", 0.5366, 0.25, 0.6466], ["N", "2e", 0.7059, 0.25, 0.0181]]}}, "notes_on_the_results": {"notes": ["Through its 7 N, Sr shares faces with 2 Sr, edges with 2 Sr, 4 Ce and 5 Pu, and corners with 4 Ce and 3 Pu. Through its 6 N, Ce shares edges with 4 Sr, 6 Ce and 2 Pu, and corners with 4 Sr and 2 Pu. Through its 5 N, Pu shares edges with 5 Sr, 2 Ce and 2 Pu, and corners with 3 Sr, 2 Ce and 2 Pu (Pu–N–Pu 106°).", "The band gap is indirect, from a point near k = (0.49, 0.45, 0.03) to a point near k = (0.5, 0.44, −0.5). Both edges of the gap belong to the majority spin. The least direct gap within one spin lies at a point near k = (0.5, 0.44, −0.1). r²SCAN puts the filled 5f levels of plutonium too high and the empty ones too low, so the real gap may be much wider than r²SCAN's. Here k is in the reciprocal axes of the conventional cell."]}, "run_times": {"relaxation_and_ground_state": ["The learned potential PET-OMat, first guess at the structure, which DFT may not use (12 atoms): 7 s on 4 vCPUs (Intel Xeon).", "r²SCAN single point, 5 runs (12 atoms, spin-polarised): from 83 s (100 k-points, light settings) to 5.2 min (96 k-points, light settings) on 4 vCPUs (Intel Xeon), summing to 15 min.", "r²SCAN single point, 15 runs (spin-polarised): from 29 s (12 atoms, 192 k-points) to 13 min (48 atoms, 60 k-points) on 16 vCPUs, summing to 42 min.", "r²SCAN relaxation (12 atoms, 192 k-points, spin-polarised, 14 steps): 5.4 min on 16 vCPUs (Intel Xeon).", "r²SCAN single point with band energies, 2 runs (12 atoms, 240 k-points, spin-polarised): 1.7 min (bands at 24 k-points) and 1.9 min (bands at 201 k-points) on 16 vCPUs (Intel Xeon).", "r²SCAN single point with band energies (12 atoms, 60 k-points, bands at 23 k-points, spin-polarised): 96 s on 4 vCPUs (Intel Xeon).", "r²SCAN+SOC single point with band energies, 2 runs (12 atoms, 60 k-points): 6.1 min (bands at 23 k-points) and 11 min (with a search for the band edges over many further k-points) on 16 vCPUs (Intel Xeon).", "Together these used 19 vCPU-hours."]}}